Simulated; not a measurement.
{"material": "YAl₀.₅In₀.₅O₃/LaAl₀.₇₅In₀.₂₅O₃ on LaAl₀.₇₅In₀.₂₅O₃(001)", "family": "junctions of perovskite oxides", "design": {"substrate": "LaAl0.75In0.25O3", "face": "001", "first": "YAl0.5In0.5O3", "second": "LaAl0.75In0.25O3"}, "junction": "YAl₀.₅In₀.₅O₃/LaAl₀.₇₅In₀.₂₅O₃ on LaAl₀.₇₅In₀.₂₅O₃(001)", "structure": "perovskite", "substrate": "LaAl₀.₇₅In₀.₂₅O₃", "face": "(001)", "method": {"program": "dft", "version": "0.2.0 for most permittivities and relaxations of superlattices", "settings": "PAW at 520 eV. Each layer is relaxed in r²SCAN as a strained bulk crystal. Its band edges are those of a dielectric-dependent hybrid, which is PBE0 with its share of exact exchange set once to the inverse of the layer's electronic permittivity in r²SCAN. r²SCAN adds the shifts from a finer k-mesh and from spin–orbit coupling. The potentials at the atoms of an r²SCAN superlattice line up the two layers, whose middles are held while the interfaces relax, and the barriers are the mean of its two interfaces'."}, "check_against_measurements": {"summary": "The barrier for holes was compared with five measured junctions (Schafranek et al., 2011; Treske et al., 2015; Baniecki et al., 2017; Kim et al., 2019; Hoffmann et al., 2026), which are too few for a verdict. Two of the five are photoemission values that their authors think 0.3 and 0.4 eV too small, and two more junctions were left out since laboratories disagree. Its mean error was 0.58 eV in a value, more than the measured values' mean size of 0.34 eV, and 0.43 eV in a change between two junctions, which beats predicting no change (0.73 eV) only through one of the five. Two barriers calculated as 1.1 eV were measured as 0.16 and 0.30 eV, and one calculated as −0.54 eV as 0.15 eV. HSE06, which hadn't been chosen beforehand, did better on the same five, with 0.37 eV in a value and 0.16 eV in a change. The barrier for electrons did worse than predicting no change, with a mean error of 1.2 eV on six junctions, whose values were derived from valence offsets and gaps, or from tunnelling fits that their authors call underestimates (Kim et al., 2017 and 2019; Cho et al., 2021). Alloys and the gaps are unchecked.", "properties": {"barrier for holes": {"bar": "missed, with too few cases, an error in a change of 0.43 eV, against a bar of 0.35 and 0.73 for predicting no change, and an error in a value of 0.58 eV, against a bar of 0.17", "least_change_taken_as_resolved": "0.75 eV"}}, "failed": {"barrier for electrons": "an error in a change of 0.83 eV, against a bar of 0.13 and 0.27 for predicting no change"}}, "warnings": "An alloy is one small ordered cell, the interfaces are undoped, and the atoms don't vibrate. Whether a layer could be grown, or would relax its strain, separate or take another structure, is untested. Each bulk layer keeps a centre of inversion, so a ferroelectric is calculated unpolarised. The superlattice's free planes can polarise. In five junctions with a titanate, barring their moves in the plane changed the r²SCAN line-up by up to 0.05 eV. Relaxed in the DFT code's r²SCAN, eleven alloys' lattice constants lay from 0.1% below to 0.8% above the interpolated ones, so an alloy's strains can be out by that much. Two B cations in equal amounts are in rock-salt order, whose gap may be far from a random alloy's. The layers share an AO plane at one interface and a BO₂ plane at the other, and the barriers are the mean of the two. Those planes leave no charge even where the cations' valences differ, so any electron gas is left out.", "definitions": "The barrier for electrons is the second layer's conduction edge less the first's, and that for holes is the first's valence edge less the second's. Of the four methods, the last is the result, and the only one that the check against measurements speaks of. The substrate only sets the lattice in the plane. Strain is positive under tension, against a lattice that in an alloy is interpolated linearly between calculated ones.", "barriers_from_the_first_layer_into_the_second_eV": {"r²SCAN": {"electrons": -0.059, "holes": -0.085}, "HSE06": {"electrons": 0.052, "holes": -0.08}, "dielectric-dependent hybrid": {"electrons": 0.006, "holes": -0.201}, "that hybrid with spin–orbit coupling": {"electrons": 0.009, "holes": -0.203}}, "calculated_alignment": "between straddling and staggered, as one barrier is under 0.1 eV", "layers": [{"material": "YAl₀.₅In₀.₅O₃", "is_an_ordered_model_of_an_alloy": true, "strains_along_the_cell_vectors_in_the_plane_percent": [0.44, 0.44], "principal_strains_in_the_plane_percent": [0.44, 0.44], "strain_along_the_growth_percent": -0.09, "mean_bonds_A": {"In–O": 2.155, "Al–O": 1.926}, "mean_B_O_B_angles_degrees": {"in the plane": 144.1, "across the plane": 140.5}, "electronic_permittivity_r2scan": 4.03, "share_of_exact_exchange": 0.248, "orbitals_of_the_edges_r2scan": {"valence": {"O 2p": 0.959, "In 4d": 0.015, "Y 4p": 0.006, "Y 4d": 0.012}, "conduction": {"O 2s": 0.286, "O 2p": 0.131, "In 5s": 0.259, "Al 3s": 0.062, "Y 4s": 0.011, "Y 5s": 0.238, "Y 4d": 0.013}}, "gap_eV": {"r²SCAN": 4.837, "HSE06": 5.765, "dielectric-dependent hybrid": 6.483, "that hybrid with spin–orbit coupling": 6.483}, "structure_before_relaxing_A": {"symbols": ["O", "O", "O", "O", "O", "O", "O", "O", "O", "O", "O", "O", "In", "Al", "Al", "In", "Y", "Y", "Y", "Y"], "cell": [[5.482, 0.0, 0.0], [0.0, 5.482, 0.0], [0.0, 0.0, 7.698706]], "positions": [[1.23345, 1.50755, -0.192462], [3.97445, 1.23345, 0.192462], [1.50755, 4.24855, -0.192462], [4.24855, 3.97445, 0.192462], [0.274108, 0.0, 1.924677], [2.466892, 2.741, 1.924677], [1.23345, 1.50755, 4.041815], [3.97445, 1.23345, 3.656891], [1.50755, 4.24855, 4.041815], [4.24855, 3.97445, 3.656891], [-0.274108, 0.0, 5.77403], [3.015108, 2.741, 5.77403], [0.0, 0.0, 0.0], [2.741, 2.741, 0.0], [0.0, 0.0, 3.849353], [2.741, 2.741, 3.849353], [2.741, 0.0, 1.924677], [0.0, 2.741, 1.924677], [2.741, 0.0, 5.77403], [0.0, 2.741, 5.77403]]}, "structure_after_relaxing_A": {"symbols": ["O", "O", "O", "O", "O", "O", "O", "O", "O", "O", "O", "O", "In", "Al", "Al", "In", "Y", "Y", "Y", "Y"], "cell": [[5.482, 0.0, 0.0], [0.0, 5.482, 0.0], [-0.070641, 0.0, 7.711937]], "positions": [[1.113522, 1.728368, 7.247464], [3.714013, 1.15221, 0.477962], [1.697346, 4.32979, 7.233975], [4.297837, 3.753632, 0.464473], [0.626523, 0.243885, 2.048697], [2.079156, 2.984885, 1.807271], [0.937692, 1.58879, 4.33393], [3.889842, 1.012632, 3.391496], [1.521517, 4.469368, 4.320441], [4.473667, 3.89321, 3.378007], [4.784836, -0.243885, 5.663239], [3.332203, 2.497115, 5.904666], [0.0, 0.0, -0.0], [2.741, 2.741, -0.0], [-0.03532, 0.0, 3.855968], [2.70568, 2.741, 3.855968], [2.808048, -0.315103, 1.911704], [-0.102368, 2.425897, 1.944264], [2.603312, 0.315103, 5.800233], [0.031727, 3.056103, 5.767672]]}}, {"material": "LaAl₀.₇₅In₀.₂₅O₃", "is_an_ordered_model_of_an_alloy": true, "strains_along_the_cell_vectors_in_the_plane_percent": [0.0, 0.0], "principal_strains_in_the_plane_percent": [0.0, 0.0], "strain_along_the_growth_percent": 0.53, "mean_bonds_A": {"In–O": 2.11, "Al–O": 1.924}, "mean_B_O_B_angles_degrees": {"in the plane": 160.4, "across the plane": 162.8}, "electronic_permittivity_r2scan": 4.39, "share_of_exact_exchange": 0.228, "orbitals_of_the_edges_r2scan": {"valence": {"O 2p": 0.929, "La 5p": 0.01, "La 5d": 0.048, "La 4f": 0.008}, "conduction": {"O 2s": 0.041, "O 2p": 0.052, "La 5d": 0.678, "La 4f": 0.228}}, "gap_eV": {"r²SCAN": 4.692, "HSE06": 5.737, "dielectric-dependent hybrid": 6.287, "that hybrid with spin–orbit coupling": 6.29}, "structure_before_relaxing_A": {"symbols": ["O", "O", "O", "O", "O", "O", "O", "O", "O", "O", "O", "O", "In", "Al", "Al", "Al", "La", "La", "La", "La"], "cell": [[5.482, 0.0, 0.0], [0.0, 5.482, 0.0], [0.0, 0.0, 7.752]], "positions": [[1.23345, 1.50755, -0.193818], [3.97445, 1.23345, 0.193818], [1.50755, 4.24855, -0.193818], [4.24855, 3.97445, 0.193818], [0.274075, 0.0, 1.938], [2.466925, 2.741, 1.938], [1.23345, 1.50755, 4.069818], [3.97445, 1.23345, 3.682182], [1.50755, 4.24855, 4.069818], [4.24855, 3.97445, 3.682182], [-0.274075, 0.0, 5.814], [3.015075, 2.741, 5.814], [0.0, 0.0, 0.0], [2.741, 2.741, 0.0], [0.0, 0.0, 3.876], [2.741, 2.741, 3.876], [2.741, 0.0, 1.938], [0.0, 2.741, 1.938], [2.741, 0.0, 5.814], [0.0, 2.741, 5.814]]}, "structure_after_relaxing_A": {"symbols": ["O", "O", "O", "O", "O", "O", "O", "O", "O", "O", "O", "O", "In", "Al", "Al", "Al", "La", "La", "La", "La"], "cell": [[5.482, 0.0, 0.0], [0.0, 5.482, 0.0], [0.006728, -0.07141, 7.793301]], "positions": [[1.178833, 1.672979, 7.587232], [3.732974, 1.163854, 0.211452], [1.755754, 4.246736, 7.58185], [4.309895, 3.737611, 0.206069], [0.295246, -0.038739, 2.084564], [2.45279, 2.77045, 1.986646], [1.424428, 1.296581, 4.079708], [4.154757, 1.386376, 3.678898], [1.33397, 4.024214, 4.114403], [4.0643, 4.114008, 3.713593], [5.193482, -0.032671, 5.708737], [3.035938, 2.64014, 5.806655], [0.0, -0.0, -0.0], [2.741, 2.741, -0.0], [0.003364, -0.035705, 3.896651], [2.744364, 2.705295, 3.896651], [2.74565, -0.079608, 2.01709], [0.009006, 2.685808, 2.018994], [2.743078, 0.008198, 5.776211], [-0.002278, 2.724782, 5.774307]]}}], "superlattice": {"thicknesses_A": {"LaAl₀.₇₅In₀.₂₅O₃": 21.4, "YAl₀.₅In₀.₅O₃": 25.1}, "atoms_held": [1, 3, 6, 8, 11, 14, 17, 20, 23, 26, 29, 31, 34, 36, 39, 42, 45, 48, 51, 53, 56, 59, 63, 66, 70, 73, 76, 79, 82, 85, 89, 92, 95, 98, 102, 105, 108, 111, 115, 118], "structure_before_relaxing_A": {"symbols": ["O", "O", "O", "O", "O", "O", "O", "O", "O", "O", "O", "O", "O", "O", "O", "O", "O", "O", "O", "O", "O", "O", "O", "O", "O", "O", "O", "O", "O", "O", "O", "O", "O", "In", "In", "In", "Al", "Al", "Al", "Al", "Al", "Al", "Al", "Al", "La", "La", "La", "La", "La", "La", "La", "La", "La", "La", "La", "O", "O", "O", "O", "O", "O", "O", "O", "O", "O", "O", "O", "O", "O", "O", "O", "O", "O", "O", "O", "O", "O", "O", "O", "O", "O", "O", "O", "O", "O", "O", "O", "O", "O", "O", "O", "O", "O", "O", "In", "In", "In", "Al", "Al", "Al", "Al", "Al", "Al", "Al", "In", "In", "In", "Y", "Y", "Y", "Y", "Y", "Y", "Y", "Y", "Y", "Y", "Y", "Y", "Y"], "cell": [[5.482, 0.0, 0.0], [0.0, 5.482, 0.0], [-0.211081, -0.196378, 46.495373]], "positions": [[0.961024, 1.548012, 46.289304], [1.178833, 1.672979, 7.587232], [1.185561, 1.601569, 15.380533], [3.739702, 1.092444, 8.004753], [3.74643, 1.021034, 15.798054], [1.537945, 4.121769, 46.283922], [1.755754, 4.246736, 7.58185], [1.762482, 4.175326, 15.375151], [4.316623, 3.666201, 7.99937], [4.323351, 3.594791, 15.792671], [0.295246, 5.443261, 2.084564], [0.301974, 5.371851, 9.877865], [0.308702, 5.300441, 17.671166], [2.45279, 2.77045, 1.986646], [2.459518, 2.69904, 9.779947], [2.466246, 2.62763, 17.573248], [1.424428, 1.296581, 4.079708], [1.431156, 1.225171, 11.873009], [1.437884, 1.153761, 19.66631], [4.154757, 1.386376, 3.678898], [4.161485, 1.314966, 11.472199], [4.168213, 1.243556, 19.2655], [1.33397, 4.024214, 4.114403], [1.340698, 3.952804, 11.907704], [1.347426, 3.881394, 19.701005], [4.0643, 4.114008, 3.713593], [4.071028, 4.042598, 11.506894], [4.077756, 3.971188, 19.300195], [5.193482, 5.449329, 5.708737], [5.20021, 5.377919, 13.502038], [3.035938, 2.64014, 5.806655], [3.042666, 2.56873, 13.599956], [3.049394, 2.49732, 21.393257], [0.0, 0.0, -0.0], [0.006728, 5.41059, 7.793301], [0.013456, 5.33918, 15.586602], [2.747728, 2.66959, 7.793301], [2.754456, 2.59818, 15.586602], [0.003364, 5.446295, 3.896651], [0.010092, 5.374885, 11.689952], [0.01682, 5.303475, 19.483253], [2.744364, 2.705295, 3.896651], [2.751092, 2.633885, 11.689952], [2.75782, 2.562475, 19.483253], [2.74565, 5.402392, 2.01709], [2.752378, 5.330982, 9.810391], [2.759106, 5.259572, 17.603692], [0.009006, 2.685808, 2.018994], [0.015734, 2.614398, 9.812295], [0.022462, 2.542988, 17.605596], [2.743078, 0.008198, 5.776211], [2.749806, 5.418788, 13.569512], [-0.002278, 2.724782, 5.774307], [0.00445, 2.653372, 13.567608], [0.011178, 2.581962, 21.360909], [1.185005, 1.53199, 22.895089], [1.114364, 1.53199, 30.607026], [1.043723, 1.53199, 38.318963], [3.714855, 0.955833, 23.837524], [3.644214, 0.955832, 31.549461], [3.573573, 0.955832, 39.261398], [3.714013, 1.15221, 0.477962], [1.768829, 4.133413, 22.8816], [1.698188, 4.133413, 30.593537], [1.627547, 4.133413, 38.305474], [4.298679, 3.557255, 23.824035], [4.228038, 3.557254, 31.535972], [4.157397, 3.557255, 39.247909], [4.297837, 3.753632, 0.464473], [0.627365, 0.047507, 25.408259], [0.556724, 0.047507, 33.120196], [0.486083, 0.047507, 40.832133], [2.079998, 2.788508, 25.166833], [2.009357, 2.788507, 32.87877], [1.938716, 2.788508, 40.590707], [0.938534, 1.392413, 27.693492], [0.867893, 1.392412, 35.405429], [0.797252, 1.392412, 43.117366], [3.890684, 0.816255, 26.751058], [3.820043, 0.816254, 34.462995], [3.749402, 0.816254, 42.174932], [1.522359, 4.272991, 27.680003], [1.451718, 4.272991, 35.39194], [1.381077, 4.272991, 43.103877], [4.474509, 3.696832, 26.737569], [4.403868, 3.696833, 34.449506], [4.333227, 3.696832, 42.161443], [4.856319, 5.041738, 21.310864], [4.785678, 5.041738, 29.022801], [4.715037, 5.041738, 36.734738], [4.644396, 5.041738, 44.446675], [3.333045, 2.300738, 29.264228], [3.262404, 2.300738, 36.976165], [3.191763, 2.300738, 44.688102], [0.000842, 5.285623, 23.359562], [-0.069799, 5.285623, 31.071499], [-0.14044, 5.285623, 38.783436], [2.741842, 2.544623, 23.359562], [2.671201, 2.544622, 31.071499], [2.60056, 2.544622, 38.783436], [2.741, 2.741, 0.0], [-0.034478, 5.285623, 27.21553], [-0.105119, 5.285623, 34.927467], [-0.17576, 5.285623, 42.639404], [2.706522, 2.544622, 27.21553], [2.635881, 2.544622, 34.927467], [2.56524, 2.544622, 42.639404], [2.80889, 4.97052, 25.271266], [2.738249, 4.97052, 32.983203], [2.667608, 4.97052, 40.69514], [-0.101526, 2.22952, 25.303826], [5.309833, 2.22952, 33.015763], [5.239192, 2.22952, 40.7277], [2.674795, 0.118725, 21.447858], [2.604154, 0.118725, 29.159795], [2.533513, 0.118725, 36.871732], [2.462872, 0.118725, 44.583669], [0.032569, 2.859726, 29.127234], [-0.038072, 2.859726, 36.839171], [-0.108713, 2.859726, 44.551108]]}, "structure_after_relaxing_A": {"symbols": ["O", "O", "O", "O", "O", "O", "O", "O", "O", "O", "O", "O", "O", "O", "O", "O", "O", "O", "O", "O", "O", "O", "O", "O", "O", "O", "O", "O", "O", "O", "O", "O", "O", "In", "In", "In", "Al", "Al", "Al", "Al", "Al", "Al", "Al", "Al", "La", "La", "La", "La", "La", "La", "La", "La", "La", "La", "La", "O", "O", "O", "O", "O", "O", "O", "O", "O", "O", "O", "O", "O", "O", "O", "O", "O", "O", "O", "O", "O", "O", "O", "O", "O", "O", "O", "O", "O", "O", "O", "O", "O", "O", "O", "O", "O", "O", "O", "In", "In", "In", "Al", "Al", "Al", "Al", "Al", "Al", "Al", "In", "In", "In", "Y", "Y", "Y", "Y", "Y", "Y", "Y", "Y", "Y", "Y", "Y", "Y", "Y"], "cell": [[5.482, 0.0, 0.0], [0.0, 5.482, 0.0], [-0.211081, -0.196378, 46.495373]], "positions": [[0.99677, 1.540532, 46.116109], [1.178833, 1.672979, 7.587232], [1.197736, 1.578384, 15.358139], [3.739702, 1.092444, 8.004753], [3.762279, 1.041603, 15.833098], [1.541781, 4.116397, 46.114214], [1.755754, 4.246736, 7.58185], [1.736828, 4.15346, 15.350603], [4.316623, 3.666201, 7.99937], [4.292771, 3.611616, 15.816564], [0.33138, 5.462597, 2.063797], [0.301974, 5.371851, 9.877865], [0.346058, 5.338594, 17.702583], [2.399769, 2.790065, 1.968458], [2.459518, 2.69904, 9.779947], [2.405047, 2.651287, 17.610268], [1.39667, 1.316208, 4.099332], [1.431156, 1.225171, 11.873009], [1.326666, 1.27562, 19.77306], [4.115463, 1.342218, 3.676208], [4.161485, 1.314966, 11.472199], [4.041541, 1.129389, 19.235524], [1.358923, 4.042766, 4.12666], [1.340698, 3.952804, 11.907704], [1.523251, 4.079493, 19.825374], [4.099115, 4.064878, 3.704497], [4.071028, 4.042598, 11.506894], [4.218744, 3.839452, 19.235799], [5.185224, 5.435661, 5.705527], [5.20021, 5.377919, 13.502038], [3.039442, 2.635073, 5.807802], [3.042666, 2.56873, 13.599956], [3.15178, 2.391562, 21.401476], [-0.021361, 0.040751, -0.047632], [0.006728, 5.41059, 7.793301], [0.012917, 5.330241, 15.601973], [2.747728, 2.66959, 7.793301], [2.741584, 2.595348, 15.582511], [0.010773, 5.440067, 3.888636], [0.010092, 5.374885, 11.689952], [-0.008508, 5.322823, 19.52722], [2.7337, 2.693935, 3.900729], [2.751092, 2.633885, 11.689952], [2.775133, 2.59943, 19.514185], [2.750793, 5.358147, 2.039165], [2.752378, 5.330982, 9.810391], [2.764373, 5.217276, 17.628571], [-0.007141, 2.657317, 2.039022], [0.015734, 2.614398, 9.812295], [-0.010871, 2.484494, 17.589869], [2.74255, 0.016205, 5.781591], [2.749806, 5.418788, 13.569512], [-0.002996, 2.733957, 5.778415], [0.00445, 2.653372, 13.567608], [0.039311, 2.695811, 21.347332], [1.235576, 1.497998, 22.962277], [1.114364, 1.53199, 30.607026], [1.045498, 1.529135, 38.315566], [3.776301, 0.986058, 23.747769], [3.644214, 0.955832, 31.549461], [3.576776, 0.95732, 39.259249], [3.720448, 1.141898, 0.342995], [1.842922, 4.190602, 22.900594], [1.698188, 4.133413, 30.593537], [1.626113, 4.131836, 38.302751], [4.32876, 3.540749, 23.748961], [4.228038, 3.557254, 31.535972], [4.154888, 3.559375, 39.24479], [4.337277, 3.743287, 0.316784], [0.652348, 0.045954, 25.416373], [0.556724, 0.047507, 33.120196], [0.498486, 0.050912, 40.839868], [2.103524, 2.807414, 25.148912], [2.009357, 2.788507, 32.87877], [1.927301, 2.790671, 40.588218], [0.947515, 1.395183, 27.686683], [0.867893, 1.392412, 35.405429], [0.793709, 1.380719, 43.157886], [3.906022, 0.833849, 26.702464], [3.820043, 0.816254, 34.462995], [3.754054, 0.823971, 42.158122], [1.510974, 4.263266, 27.69636], [1.451718, 4.272991, 35.39194], [1.367476, 4.261116, 43.141585], [4.474794, 3.714154, 26.690893], [4.403868, 3.696833, 34.449506], [4.321863, 3.702066, 42.146843], [4.974028, 5.265999, 21.316324], [4.777545, 5.044222, 29.010681], [4.715037, 5.041738, 36.734738], [4.63894, 5.04374, 44.419526], [3.338126, 2.301197, 29.253417], [3.262404, 2.300738, 36.976165], [3.164347, 2.308102, 44.657688], [0.056309, 5.249553, 23.376614], [-0.069799, 5.285623, 31.071499], [-0.135773, 5.285192, 38.78638], [2.733122, 2.558969, 23.320257], [2.671201, 2.544622, 31.071499], [2.596873, 2.544503, 38.781427], [2.797194, 2.748687, -0.001142], [-0.029763, 5.287491, 27.205661], [-0.105119, 5.285623, 34.927467], [-0.173487, 5.283095, 42.638257], [2.717284, 2.560237, 27.199357], [2.635881, 2.544622, 34.927467], [2.547437, 2.53834, 42.631077], [2.834371, 4.992968, 25.201786], [2.738249, 4.97052, 32.983203], [2.678893, 4.96855, 40.69329], [-0.084799, 2.22325, 25.282872], [5.309833, 2.22952, 33.015763], [5.224292, 2.228797, 40.727857], [2.713936, 0.102714, 21.347041], [2.597555, 0.122245, 29.154517], [2.533513, 0.118725, 36.871732], [2.46496, 0.113334, 44.614278], [0.042726, 2.861799, 29.122257], [-0.038072, 2.859726, 36.839171], [-0.124342, 2.862346, 44.583096]]}}, "run_times": ["r²SCAN relaxation of a strained layer in the DFT code, 4 runs (20 atoms): 32 to 72 s each on 16 vCPUs (AMD EPYC).", "r²SCAN bands and permittivity of a strained layer in the DFT code, 2 runs (20 atoms): 86 to 111 s each on 16 vCPUs (AMD EPYC).", "r²SCAN, HSE06, dielectric-dependent hybrid and spin–orbit levels of a strained layer in the DFT code, 2 runs (20 atoms): 179 to 180 s each on 16 vCPUs (AMD EPYC, Intel Xeon).", "r²SCAN relaxation of the superlattice (120 atoms): 141 s on 16 vCPUs (AMD EPYC)."]}